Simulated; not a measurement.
{"formula": "Ta2O5", "space_group": "Pbam", "property": "elastic stiffness", "method": {"name": "r²SCAN, from the stresses under strains of about 1% with the atoms relaxed, at 0 K", "program": "dft", "known_error": "In our tests of r²SCAN on semiconductors and insulators without moments, the bulk modulus was typically 6% from the measured one (167 crystals), and the shear modulus 4%, mostly too high (57)."}, "notes": ["The constants are the independent ones, in Voigt's notation, with x along a and y in the plane of a and b.", "The first three moduli are a polycrystal's, as Hill's means of Reuss's and Voigt's bounds, and they give the sound speeds and the Debye temperature. The hydrostatic bulk modulus is a single crystal's, in the limit of zero pressure. The minimum conductivity is Cahill's estimate of what vibrations alone would carry in the same solid fully disordered, at high temperature, and isn't the crystal's.", "An elastically stable crystal can still have unstable vibrations.", "The values leave out spin–orbit coupling.", "The remaining notes are on the crystal's structure and ground state.", "In a wide-gap oxide of Ti, V, Nb, Ta, Mo or W, the gap in r²SCAN is typically 0 to 15% below the measured edge of absorption, by our tests."], "caution": "Some of these results are doubtful; see the notes after them.", "structure": {"cell": {"a": 5.603, "b": 12.125, "c": 3.563}, "sites": [["Ta", "4g", 0.1471, 0.1424, 0], ["O", "2a", 0, 0, 0], ["O", "4g", -0.1177, 0.2281, 0], ["O", "4h", 0.2364, 0.618, 0.5]], "relaxed_in": "r²SCAN", "starting_structure": "a calculated one from the Materials Project"}, "values": {"bulk_modulus_GPa": 22.6, "shear_modulus_GPa": 22.2, "young_modulus_GPa": 50.2, "poisson_ratio": 0.13, "elastically_stable": true, "elastic_constants_GPa": {"C11": 48.0, "C12": 45.0, "C13": -38.8, "C22": 61.0, "C23": -31.5, "C33": 157, "C44": 30.2, "C55": 7.1, "C66": 31.8}, "density_g_per_cm3": 6.06, "hydrostatic_bulk_modulus_GPa": 21.3, "bulk_modulus_bounds_GPa": [21.3, 23.9], "shear_modulus_bounds_GPa": [11.2, 33.2], "universal_anisotropy_index": 10, "bulk_over_shear_modulus": 1.02, "young_moduli_along_x_y_z_GPa": [13.1, 18.6, 124], "linear_compressibilities_along_x_y_z_per_TPa": [32.9, -0.41, 14.4], "longitudinal_sound_speed_km_per_s": 2.94, "transverse_sound_speed_km_per_s": 1.91, "mean_sound_speed_km_per_s": 2.1, "debye_temperature_K": 242, "minimum_lattice_thermal_conductivity_W_per_m_K": 0.56}, "measured": ["Measured on Ta2O5 (phase not stated): Poisson's ratio 0.29 (film).", "Measured on Ta2O5 (phase not stated): Poisson's ratio 0.23 (deposited film).", "Measured on Ta2O5 (phase not stated): Young's modulus 119 GPa (film, e-beam deposited on Co-Cr substrate).", "Measured on Ta2O5 (phase not stated): Young's modulus 117 GPa (solid (dense) thin film).", "Measured on Ta2O5 (phase not stated): Young's modulus 133 GPa (film, dual ion beam sputtered).", "Measured on Ta2O5 (orthorhombic): density 8.02 g/cm³ (theoretical density).", "Measured on Ta2O5 (phase not stated): density 8.02 g/cm³.", "Measured on Ta2O5 (phase not stated): density 8.2 g/cm³ (printed as specific gravity).", "Measured on Ta2O5 (phase not stated): longitudinal speed of sound 4.8 km/s (textured polycrystalline sputtered film).", "Measured on Ta2O5 (phase not stated): shear modulus 58 GPa (effective C44 of textured sputtered film, surface acoustic waves).", "Measured on Ta2O5 (phase not stated): transverse speed of sound 2.6 km/s (textured polycrystalline sputtered film).", "Measured on Ta2O5 (phase not stated): transverse speed of sound 2.6 km/s (textured sputtered film, surface acoustic waves)."], "ground_state": {"method": "r²SCAN", "program": "dft", "energy_above_hull_meV_per_atom": 114, "magnetic_order": "none"}, "notes_on_the_results": {"notes": ["The crystal is so anisotropic that its polycrystal's shear modulus, and what follows from that, is only a rough guide.", "The remaining notes are on the crystal's structure and ground state.", "The crystal's relaxation moved far from the starting structure.", "The crystal lies 114 meV per atom above another structure of this formula, one built by analogy with a form of Nb₂O₅, in space group C2/c.", "Another structure of this formula, one from the Materials Project in space group C2/m, lies 101 meV per atom below the crystal."]}, "run_times": {"this_property": ["r²SCAN relaxation in a fixed cell for the elastic constants, 7 runs (14 atoms, 80 k-points): from 5 s (1 step) to 15 s (6 steps) on 16 vCPUs (AMD EPYC), summing to 84 s."]}}